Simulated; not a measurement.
{"formula": "YHfSbO6", "space_group": "P-31c", "property": "lattice thermal conductivity", "of": {"temperature_K": 300}, "method": {"name": "the phonons' Boltzmann equation with three-phonon, four-phonon and isotope scattering, and wave-like tunnelling between branches, on forces from r²SCAN", "program": "The DFT code, phono3py 4.13 and FourPhonon 1.3, with our own scripts for the force constants", "known_error": "In our test of r²SCAN near 300 K on 44 crystals that are bonded in three dimensions, it lay typically 13% above single crystals' measured values and 50% above polycrystals', and one in ten was off by a factor of 2."}, "notes": ["The crystal is taken as perfectly ordered, and any mixing of its elements on one kind of site, as in a solid solution, would usually lower the conductivity, and greatly if their masses differ widely.", "The conductivity is a mean over directions, for the perfect lattice as it is at 0 K, whether or not that survives to this temperature.", "The force constants were fitted to the forces in 78 randomly displaced supercells, with Born charges found by perturbation theory with r²SCAN.", "The strongest bonds set the cubic forces' share, which says little of a loosely held atom.", "The carriers' medians are weighted by the heat that each mode carries, and that of the free path needn't be the product of the other two. These medians follow whichever modes still carry the heat, so more scattering can raise them.", "Branches are counted from the lowest at each wavevector.", "The phonons' mesh has 405 wavevectors, and a listed mode's share of the heat is that of all its equivalent wavevectors together. The modes nearest Γ also stand for the longer waves that the mesh misses, so their shares, and those of the lowest frequencies, depend on the mesh.", "Tunnelling between branches is in the conductivity, and is left out of the shares of the heat and of the medians.", "Wavevectors q are in the reciprocal axes of the conventional cell.", "The values leave out spin–orbit coupling.", "The remaining notes are on the crystal's structure and ground state.", "The gap in r²SCAN is typically 20 to 30% too narrow, by our tests."], "structure": {"cell": {"a": 5.339, "c": 9.635}, "sites": [["Y", "2b", 0, 0, 0], ["Hf", "2c", "1/3", "2/3", 0.25], ["Sb", "2d", "2/3", "1/3", 0.25], ["O", "12i", 0.0139, 0.3627, 0.6369]], "relaxed_in": "r²SCAN", "starting_structure": "a calculated one from the Alexandria database"}, "values": {"conductivity_W_per_m_K": 8.6, "conductivity_by_axis_W_per_m_K": {"a": 9.4, "b": 9.4, "c": 6.9}, "isotopically_pure_conductivity_W_per_m_K": 8.6, "conductivity_in_100_nm_grains_W_per_m_K": 5.0, "conductivity_by_axis_within_one_100_nm_grain_W_per_m_K": {"a": 5.3, "b": 5.3, "c": 4.3}, "frequency_below_which_heat_is_carried_in_100_nm_grains_cm-1": {"50%": 78, "90%": 248}, "percent_of_heat_by_the_lowest_three_branches_in_100_nm_grains": 52, "lattice_thermal_diffusivity_mm2_per_s": 3.6, "isochoric_heat_capacity_MJ_per_m3_K": 2.38, "heat_carriers": {"median_free_path_nm": 70, "median_speed_km_per_s": 2.9, "median_lifetime_ps": 17, "percent_of_heat_capacity_that_carries_half_the_heat": 0.69}, "frequency_below_which_heat_is_carried_cm-1": {"50%": 61, "90%": 172}, "percent_of_heat_by_frequency_cm-1": {"0 to 50": 34, "50 to 100": 44, "100 to 150": 11, "150 to 200": 5, "200 to 250": 2, "250 to 300": 2, "over 300": 4}, "percent_of_heat_by_branch": {"1": 27, "2": 17, "3": 22, "4": 3, "5": 7, "6": 5, "7 to 54": 18}, "modes_that_carry_the_most_heat": [{"branch": 3, "at": "q = (1/9, 0, 0)", "equivalent_wavevectors": 6, "frequency_cm-1": 53, "speed_km_per_s": 6.4, "lifetime_ps": 34, "percent_of_heat": 8.2}, {"branch": 1, "at": "q = (1/9, 0, 1/5)", "equivalent_wavevectors": 12, "frequency_cm-1": 30, "speed_km_per_s": 2.9, "lifetime_ps": 94, "percent_of_heat": 7.4}, {"branch": 1, "at": "q = (1/9, 0, 0)", "equivalent_wavevectors": 6, "frequency_cm-1": 25, "speed_km_per_s": 2.9, "lifetime_ps": 110, "percent_of_heat": 5.4}, {"branch": 3, "at": "q = (1/9, 0, 1/5)", "equivalent_wavevectors": 12, "frequency_cm-1": 64, "speed_km_per_s": 5.7, "lifetime_ps": 17, "percent_of_heat": 5.3}, {"branch": 2, "at": "q = (1/9, 0, 1/5)", "equivalent_wavevectors": 12, "frequency_cm-1": 35, "speed_km_per_s": 3.4, "lifetime_ps": 38, "percent_of_heat": 4.2}, {"branch": 3, "at": "q = (0, 0, 1/5)", "equivalent_wavevectors": 2, "frequency_cm-1": 34, "speed_km_per_s": 4.8, "lifetime_ps": 75, "percent_of_heat": 3.0}, {"branch": 2, "at": "q = (1/9, 0, 0)", "equivalent_wavevectors": 6, "frequency_cm-1": 30, "speed_km_per_s": 3.7, "lifetime_ps": 39, "percent_of_heat": 3.0}, {"branch": 5, "at": "q = (1/9, 1/9, 0)", "equivalent_wavevectors": 6, "frequency_cm-1": 90, "speed_km_per_s": 6.0, "lifetime_ps": 16, "percent_of_heat": 2.5}], "heat_capacity_weighted_anharmonic_linewidth_percent_of_frequency": 1.2, "cubic_forces_at_classical_thermal_displacements_percent_of_harmonic": 14, "four_phonon_percent_of_heat_carrying_phonons_scattering": 3, "tunnelling_percent_of_conductivity": 4}, "ground_state": {"method": "r²SCAN", "program": "dft", "energy_above_hull_meV_per_atom": 72, "magnetic_order": "none"}, "notes_on_the_results": {"notes": ["The conductivity would be 3% higher without four-phonon scattering, and unchanged in the relaxation-time approximation.", "Our own correction for the longest sound waves, which phono3py's mesh samples poorly, gives 16% of the conductivity.", "The grains' walls are taken to scatter every phonon. The conductivity in grains includes 0.32 W/(m K) of tunnelling, which was calculated again with the walls' scattering added to the modes' widths. The values by axis within one grain include tunnelling.", "Tunnelling isn't calculated again for the mean values without four-phonon scattering and with one isotope of each element, but is held at 0.33 W/(m K).", "By the fitted force constants, the lowest optical mode at Γ is 88 cm⁻¹, moving the atoms mostly along c, with 90% of its kinetic energy on Hf; and the lowest mode of the waves that double the cell, at M, is 44 cm⁻¹, with 58% of its kinetic energy on Hf and 28% on Y. A mode can be low because its atoms are heavy, so these shares needn't show which atom is held most loosely.", "A separate calculation of its harmonic spectrum, by frozen waves, found no imaginary mode at its own wavevectors."]}, "run_times": {"this_property": ["Drawing of randomly displaced supercells: 2 s on 4 vCPUs (Intel Xeon).", "r²SCAN single point, 76 runs: from 9 s (54 atoms, 2×2×2 k-mesh) to 24 s (90 atoms, 2×2×2 k-mesh) on 16 vCPUs (AMD EPYC), summing to 18 min.", "r²SCAN single point, 6 runs (54 atoms, 6 k-points): 19 to 32 s each on 4 vCPUs (AMD EPYC), summing to 2.5 min.", "r²SCAN DFPT permittivity and Born charges with their ground state (18 atoms, 48 k-points, further k-points of its own for the field's response): 12 s on 16 vCPUs (AMD EPYC).", "phono3py and FourPhonon, phonon Boltzmann transport with three-phonon scattering and randomly sampled four-phonon processes, after a fit of force constants to given forces (18 atoms, 405 three-phonon q-points): 4.1 min on 16 vCPUs (AMD EPYC).", "Together these used 6.1 vCPU-hours."]}}